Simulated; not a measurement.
{"formula": "Sc2Ti4Ga3C3", "space_group": "C2/c", "property": "plasma frequency and Fermi velocity", "method": {"name": "r²SCAN", "program": "The DFT code and BoltzTraP2 26.3.1", "known_error": "In our tests on 28 metals, its plasma frequencies missed the measured ones by 13% in the median and were mostly too high, most of all in the magnets Fe and FeSn, at 1.7 and 2.6 times the measured."}, "notes": ["BoltzTraP2 interpolated the bands from 1214 irreducible k-points. The sums over the Fermi surface are at 300 K, without spin–orbit coupling. The plasma frequency is Drude's, unscreened. All electrons are taken to have one mean free path λ, which isn't calculated. Correlations that make electrons heavier are left out."], "structure": {"cell": {"a": 9.399, "b": 5.43, "c": 13.879, "beta": 103.33}, "sites": [["Sc", "8f", 0.0458, 0.0815, 0.8953], ["Ti", "8f", 0.1102, 0.4104, 0.0806], ["Ti", "8f", 0.2258, 0.4191, 0.4194], ["Ga", "4e", 0, 0.4554, 0.25], ["Ga", "8f", 0.2297, 0.1448, 0.2506], ["C", "4c", 0.25, 0.25, 0], ["C", "8f", 0.0855, 0.2564, 0.5001]], "relaxed_in": "r²SCAN", "starting_structure": "a calculated one from the Open Quantum Materials Database"}, "values": {"plasma_frequency_eV": 2.78, "rms_fermi_velocity_1e5_m_per_s": 3.55, "resistivity_times_mean_free_path_1e-16_ohm_m2": 23.1, "lowest_plasma_frequency_eV": 1.59, "highest_plasma_frequency_eV": 3.28, "resistivity_times_mean_free_path_along_best_axis_1e-16_ohm_m2": 16.8, "resistivity_times_mean_free_path_along_worst_axis_1e-16_ohm_m2": 65.9}, "ground_state": {"method": "r²SCAN", "program": "dft", "energy_above_hull_meV_per_atom": 18, "magnetic_order": "none"}, "notes_on_the_results": {"notes": ["The plasma frequency is 3.28 eV at 4° from a, 3.14 along b and 1.59 at 4° from the normal to the ab plane, with a root mean square of 2.78. On their own k-mesh, these sums have 0.34 states per eV and atom at the Fermi level.", "The resistivity times λ is 16.8 × 10⁻¹⁶ Ω m² at 3° from a, 18.2 along b and 65.9 at 3° from the normal to the ab plane, with a harmonic mean of 23.1."]}, "run_times": {"this_property": ["r²SCAN single point with band energies, 8 runs (24 atoms, 144 k-points): from 14 s (bands at 70 k-points) to 1.8 min (bands at 320 k-points) on 16 vCPUs, summing to 8.9 min.", "BoltzTraP2, band interpolation and Boltzmann transport, 4 runs (24 atoms, 8 bands): from 4 s (70 irreducible k-points) to 12 s (1,214 irreducible k-points) on 4 vCPUs (AMD EPYC), summing to 25 s.", "Together these used 2.4 vCPU-hours."]}}